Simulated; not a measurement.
{"formula": "CrMnP", "space_group": "P-62m", "property": "magnetic moments under pressure", "method": {"name": "r²SCAN, from cells of slightly less and more volume with the shape and atoms relaxed, at 0 K", "program": "dft", "known_error": "In our tests of r²SCAN on three strongly magnetic metals, the net moment's fall with pressure was within 12% of the measured one in two of them, but three times too small in YFe₂, and in 29 crystals whose d ln m/d ln V was 1 or more, another meta-GGA found no magnetic order in half, and typically differed by a factor of two in the rest."}, "notes": ["r²SCAN can give V, Cr or Mn moments that are too large, or that the real metal lacks, and may then make it far too soft. In one test, on ten metals in which a third or more of the atoms were of those elements and had at least 1 μB, three bulk moduli were 24 to 43% below the measured ones, and the rest within 18%.", "The remaining notes are on the crystal's structure and ground state.", "r²SCAN puts the magnetic metals Cr, Fe and Co too low in energy beside many of their compounds, so one that has been made can seem unstable, most of all where that element is among its competing phases.", "r²SCAN can give a metal moments that are too large, or that the real one lacks, and can choose the wrong order.", "r²SCAN's large moments on Cr or Mn made several metals' volumes over 5% too large in our tests."], "caution": "The crystal's structure or ground state is in some doubt; see the notes after the results.", "structure": {"cell": {"a": 6.247, "c": 3.631}, "sites": [["Cr", "3f", 0.3936, 0, 0], ["Mn", "3g", 0.7419, 0, 0.5], ["P", "1a", 0, 0, 0], ["P", "2d", "1/3", "2/3", 0.5]], "relaxed_in": "r²SCAN", "starting_structure": "a calculated one from the Open Quantum Materials Database"}, "values": {"log_moment_slope_with_log_volume": 1.08, "hydrostatic_bulk_modulus_GPa": 77.7}, "ground_state": {"method": "r²SCAN", "program": "dft", "energy_above_hull_meV_per_atom": 21, "magnetic_order": "ferrimagnetic"}, "notes_on_the_results": {"notes": ["With 2% less and more volume (steps of 0.02 in ln V), and the shape and atoms relaxed, in the same magnetic order, the pressure changes by +1.60 and −1.51 GPa, which is a bulk modulus of 77.7 GPa. Each 1% of volume changes a by 0.33% and c by 0.35%.", "The integral of the spin density's size, which is 2.38 μB per atom, changes by −2.24% when squeezed and by +2.10% when stretched, so d ln m/d ln V is 1.08. The net moment changes by +0.020 and −0.015 μB per formula unit.", "The remaining notes are on the crystal's structure and ground state.", "The crystal lies 21 meV per atom above another structure of this formula, one built by analogy with a form of CrFeP, in space group Pnma."]}, "run_times": {"this_property": ["r²SCAN relaxation in a fixed cell, 5 runs (9 atoms, 896 k-points, spin-polarised): from 14 s (1 step) to 24 s (3 steps) on 16 vCPUs (AMD EPYC), summing to 88 s."]}}